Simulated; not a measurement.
{"formula": "IrPtB", "space_group": "P2_1/m", "property": "Bader charges", "method": {"name": "r²SCAN, with Bader's analysis of the density", "program": "our DFT code", "known_error": "In our tests on over 100 crystals, our DFT code's and VASP's mean charges of an element differed by 0.01 e in the median, and by about 0.3 e at most, in perchlorates, where our DFT code's match a calculation with all the electrons."}, "notes": ["A Bader charge is not an oxidation state: in a salt it's usually smaller, and in an alloy it also counts how the atoms share the space.", "Our own script averages the atoms' charges, and gives any maximum of the density on a bond between two like atoms of a non-metal or metalloid to those atoms.", "Electrons between the atoms, as in an electride, count as an atom's unless the density has a maximum there.", "The values leave out spin–orbit coupling."], "caution": "The crystal's structure or ground state is in some doubt; see the notes after the results.", "values": {"mean_charges_e": {"Ir": -0.18, "Pt": -0.29, "B": 0.46}, "mean_basin_volumes_Å3": {"Ir": 16.0, "Pt": 16.6, "B": 5.7}}, "structure": {"cell": {"a": 5.465, "b": 2.827, "c": 5.685, "beta": 119.48}, "sites": [["Ir", "2e", 0.25, 0.25, 0.374], ["Pt", "2e", 0.2392, 0.25, 0.8768], ["B", "2e", 0.5927, 0.25, 0.3022]], "relaxed_in": "r²SCAN", "starting_structure": "a calculated one from the Alexandria database"}, "ground_state": {"method": "r²SCAN", "program": "our DFT code", "energy_above_hull_meV_per_atom": 77, "magnetic_order": "none"}, "notes_on_the_results": {"notes": ["The remaining notes are on the crystal's structure and ground state.", "The crystal lies 77 meV per atom above another structure of this formula, one from our own calculations in space group Fddd."]}, "run_times": {"this_property": ["Our DFT code, r²SCAN single point with Bader charges (6 atoms, 1,152 k-points): 43 s on 4 vCPUs (Intel Xeon)."]}}